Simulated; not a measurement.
{"step": "CH3NC(CH3)NCH* → CH3CNCH3* + HCN*", "face": "Ru(10-11)", "about": "Part of a network of reactions for the thermal atomic layer deposition of Ru on itself. The slab was cut from the crystal at rev-vdW-DF2's lattice (a = 2.711, c = 4.276 Å), and is 6.5 Å thick, with its lowest 50% of atoms held. In rev-vdW-DF2 its surface energy is 10% above that of the lowest face that was tried, (0001). In rev-vdW-DF2's tests of this slab with Cl, CO and an adatom, a finer k-mesh than the energies' moved an energy of adsorption by up to 0.02 eV (1.0%), a wider cell (where the site was the same) by 0.008 eV (0.4%), and more held layers by 0.09 eV (4.8%), where the percentages are of those energies' mean size.", "method": "Plane-wave PAW DFT in our DFT code. rev-vdW-DF2 made the structures and vibrations, from starts that learned potentials proposed, and r²SCAN+rVV10, optB88-vdW and RPBE are single points on those structures. optB88-vdW is close kin to rev-vdW-DF2, so their agreement shows little, and RPBE has no dispersion, so it binds large fragments too weakly. A star marks what is adsorbed. Each fragment is alone in its cell on a clean face, where a film that grows is crowded and rough. Energies are electronic, with no zero-point energy unless they say so. The slab is Ru56, with its lowest 28 atoms held, in a cell of 0.93 nm² by 25 Å, with a dipole correction. Its k-mesh is 2×2 shifted for structures and 3×3 for energies, which are extrapolated from a Gaussian smearing of 0.2 eV. Each energy had a search for lower electronic states. rev-vdW-DF2's also tested for a magnet, and the other methods have spin only where it found one. Wavenumbers are with the slab held still, so by the reduced mass the stretch of a bond to one of its atoms is too low, by up to about half where that atom is much the lighter. Reactants and products are each at their lowest found, and apart, from runs that aren't among those timed here. Atoms count as bonded within 1.22 times the sum of their covalent radii plus 0.1 Å, and hollows of different stacking aren't told apart.", "search": "The learned potential PET-MAD began 18 scans and 40 guesses with the bonds half made, and refined the lowest, which it also tried at 24 other places. Another learned potential climbed from 32 copies of the lowest tops. DFT tried 2 of the lowest paths, and a lower one may exist. Moves between sites and conformers are taken to be faster than the step. One calculator jumped between all these structures, which is the likely cause of any warning on its trajectory's energy.", "known_errors": ["Against 15 barriers of small molecules on Ru, Rh, Ir and NiAl, derived from measurements (three are those of functionals that match molecular beams, one of them RPBE), the mean absolute error was 0.41 eV (46% of the mean size) in rev-vdW-DF2, 0.50 (55%) in r²SCAN+rVV10, 0.35 (39%) in optB88-vdW and 0.16 (18%) in RPBE. On average rev-vdW-DF2 put the 7 from the gas 0.56 eV (77%) too low, the 5 splittings on the surface 0.29 eV (31%) too low and the 3 recombinations 0.28 eV (22%) too high. In rev-vdW-DF2, 29 differences between them of over 0.2 eV (0.87 on average) were 58% off, and 86% had the right sign. So rev-vdW-DF2 missed our pass mark (0.2 eV and 25%, with differences under 50% off and 85% right in sign). RPBE met it. Trends between faces are barely tested. No measured case had a halogen, a precursor or a large ligand, or was on Mo or a silicide.", "A random 162 steps were searched again on PET-MAD alone, about three times as hard and from another seed. In rev-vdW-DF2 its top was over 0.1 eV lower (about 14% of a typical barrier) in 24, and that much higher in 11. Only 10 of the lower ones were converged saddles that lead to the products, and those were at most 0.5 eV lower.", "As a test of the program alone, VASP made r²SCAN+rVV10 single points on the same structures for 1099 steps of smaller fragments without spin. Its barriers differed from our DFT code's by a mean 0.004 eV (0.6% of their mean size), and by at most 0.03."], "outcome": "The top is a saddle that was converged on DFT's forces, with a negative curvature along its mode. DFT relaxations from its two sides gave the structures before and after it. Those could stop at 0.05 eV/Å, so either may be a shelf and no true minimum.", "top_above_the_reactants_eV": {"rev-vdW-DF2": 0.59, "r²SCAN+rVV10": 0.57, "optB88-vdW": 0.65, "RPBE": 0.83, "range": "0.26 eV, 39% of their mean size (0.08 eV without RPBE)"}, "reaction_energy_eV": {"rev-vdW-DF2": -0.47, "r²SCAN+rVV10": -0.55, "optB88-vdW": -0.42, "RPBE": -0.24, "range": "0.31 eV, 74% of their mean size (0.13 eV without RPBE)", "signs": "agree"}, "rates": {"about": "By transition-state theory, at kT/h over the highest in free energy of the top and the two sides, with no tunnelling, diffusion or count of equivalent paths. Where two fragments meet, a constant is per site, and is to be multiplied by both coverages. The adsorbate's atoms vibrate harmonically on a rigid slab, with imaginary modes and those under 50 cm⁻¹ raised to that, which understates the entropy of what is loosely bound.", "°C": [200, 300, 400], "forward": {"rev-vdW-DF2_zero_point_change_to_the_top_eV": -0.09, "rev-vdW-DF2_prefactor_over_the_top_at_300_°C_per_s": "1.8e+12", "log10_rate_constant_per_s": {"rev-vdW-DF2": [6.9, 7.9, 8.6], "r²SCAN+rVV10": [7.1, 8.1, 8.7], "optB88-vdW": [6.2, 7.3, 8.1], "RPBE": [4.3, 5.7, 6.8], "range": [2.8, 2.4, 1.9], "range_without_RPBE": [0.9, 0.8, 0.6]}}, "backward": {"rev-vdW-DF2_zero_point_change_to_the_top_eV": 0.0, "rev-vdW-DF2_prefactor_over_the_top_at_300_°C_per_s": "4.3e+12", "log10_rate_constant_per_s": {"rev-vdW-DF2": [1.3, 3.3, 4.7], "r²SCAN+rVV10": [0.7, 2.8, 4.3], "optB88-vdW": [1.1, 3.2, 4.6], "RPBE": [1.1, 3.1, 4.6], "range": [0.6, 0.5, 0.4], "range_without_RPBE": [0.6, 0.5, 0.4]}}}, "in_rev-vdW-DF2": {"apart": {"CH3NC(CH3)NCH*": "C to 2 Ru; N to 2 Ru; N to 1 Ru", "CH3CNCH3*": "C to 2 Ru; N to 2 Ru", "HCN*": "C to 2 Ru; N to 2 Ru"}, "along_the_path": {"before": {"eV_against_the_top_on_the_structures_mesh": -0.49, "parting_N3–C4_Å": 1.43, "bonded": "C to 2 Ru; N to 2 Ru (×2); C to 1 Ru"}, "top": {"eV_against_the_top_on_the_structures_mesh": 0.0, "parting_N3–C4_Å": 1.92, "bonded": "C to 2 Ru; N to 2 Ru (×2); C to 1 Ru"}, "after": {"eV_against_the_top_on_the_structures_mesh": -0.66, "parting_N3–C4_Å": 2.77, "bonded": "C to 2 Ru (×2); N to 2 Ru (×2)"}}, "at_the_top": {"bonds_to_the_slab_Å": {"C1–Ru(s)": [2.09, 2.09], "N3–Ru(s)": [2.03, 2.14], "C4–Ru(s)": [2.03], "N9–Ru(s)": [2.09, 2.23]}, "own_bonds_Å": {"C1–N3": 1.38, "C4–C5": 1.5, "C4–N9": 1.37, "N9–C10": 1.47}, "bader_charge_e": -1.01, "bader_charges_e": {"C1": 0.07, "N3": -0.93, "C4": 0.38, "C5": 0.03, "N9": -1.08, "C10": 0.31}, "work_function_eV": {"clean": 5.2, "with_it": 4.19}, "d_band_centre_of_the_bonded_atoms_when_clean_eV": -1.38, "largest_move_of_a_slab_atom_Å": 0.11, "wavenumbers_cm-1": "396i 111 141 156 192 220 258 262 283 360 368 396 417 465 521 601 634 855 961 1014 1056 1073 1082 1092 1137 1285 1337 1385 1409 1418 1430 1435 2877 2920 2926 2986 2987 3030 3033", "structure_Å": "C1 0.00 0.00 1.36; H2 -0.45 0.00 2.37; N3 1.38 0.06 1.29; C4 2.43 -1.49 1.70; C5 1.77 -2.12 2.88; H6 1.93 -1.52 3.79; H7 2.21 -3.12 3.05; H8 0.70 -2.25 2.70; N9 3.77 -1.20 1.69; C10 4.55 -1.14 2.93; H11 4.45 -2.07 3.51; H12 4.22 -0.29 3.54; H13 5.61 -1.00 2.67; Ru(s) -0.85 -1.39 0.06; Ru(s) -0.83 1.42 0.07; Ru(s) 1.86 1.38 -0.18; Ru(s) 1.81 -1.39 -0.23; Ru(s) 4.08 -2.70 0.07; Ru(s) 4.14 0.01 0.03"}}, "run_times": ["a search for a fragment's poses with the learned potential PET-MAD (69 atoms): 774 s on 16 vCPUs (Intel Xeon).", "a search for a step's saddles with the learned potential PET-MAD (69 atoms): 463 s on 16 vCPUs (AMD EPYC).", "rev-vdW-DF2 search for a saddle and its ends in our DFT code, with the learned potential PET-MAD choosing the steps (69 atoms): 429 s on 16 vCPUs (AMD EPYC).", "rev-vdW-DF2 relaxation of a slab in our DFT code (56 atoms): 27 s on 16 vCPUs (AMD EPYC).", "rev-vdW-DF2 single point on a slab in our DFT code, with a search for lower electronic states, 3 runs (56 to 69 atoms): 19 to 386 s each on 16 vCPUs (AMD EPYC).", "r²SCAN+rVV10 single point on a slab in our DFT code, with a search for lower electronic states, 2 runs (56 to 69 atoms): 107 to 125 s each on 16 vCPUs (AMD EPYC).", "optB88-vdW single point on a slab in our DFT code, with a search for lower electronic states, 2 runs (56 to 69 atoms): 68 to 131 s each on 16 vCPUs (Intel Xeon).", "RPBE single point on a slab in our DFT code, with a search for lower electronic states, 2 runs (56 to 69 atoms): 29 to 53 s each on 16 vCPUs (AMD EPYC, Intel Xeon).", "searches for saddles and their ends with a learned potential, and not DFT (69 atoms): 19 s on one shared H100.", "rev-vdW-DF2 force constants of an adsorbate by finite differences in our DFT code, 3 runs (69 atoms): 280 to 325 s each on 16 vCPUs (AMD EPYC)."]}